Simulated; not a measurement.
{"formula": "ZrTa2Mn9", "space_group": "R-3m", "property": "altermagnetism and spin splitting", "method": {"name": "r²SCAN", "program": "dft", "known_error": "Its classing of a given order agreed with a second analysis for all 137 antiferromagnets in our tests, so it is as sure as the calculated order and structure."}, "notes": ["The values leave out spin–orbit coupling.", "The remaining notes are on the crystal's structure and ground state.", "r²SCAN can give a metal moments that are too large, or that the real one lacks, and can choose the wrong order.", "r²SCAN's large moments on Mn made several metals' volumes over 5% too large in our tests."], "caution": "The crystal's structure or ground state is in some doubt; see the notes after the results.", "values": {"is_altermagnet": false, "largest_spin_moment_within_a_sphere_μB": 3.24}, "structure": {"cell": {"a": 5.018, "c": 24.196}, "sites": [["Zr", "3a", 0, 0, 0], ["Ta", "6c", 0, 0, 0.1421], ["Mn", "3b", 0, 0, 0.5], ["Mn", "6c", 0, 0, 0.3369], ["Mn", "18h", 0.1617, 0.8383, 0.2469]], "relaxed_in": "r²SCAN", "starting_structure": "a calculated one from the Alexandria database"}, "ground_state": {"method": "r²SCAN", "program": "dft", "energy_above_hull_meV_per_atom": 66, "magnetic_order": "antiferromagnetic"}, "notes_on_the_results": {"notes": ["In the calculated order, spins are opposed in 2/3 of the Mn3–Mn3 pairs at 2.43 Å and in all of the Mn1–Mn3 pairs at 2.45 Å. An element's sites are numbered as they come in the structure. The real crystal's pattern can be another.", "It isn't an altermagnet, since a translation takes one spin's atoms to the other's, which makes the two spins' bands the same at every k-point. None of the orders that were searched is one.", "The remaining notes are on the crystal's structure and ground state.", "In its magnetic order, a distortion strains the crystal by up to 1.2% and shifts atoms by up to 0.08 Å, which is averaged out in the structure that is given."]}}